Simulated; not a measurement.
{"material": "amorphous SiO₂/largely crystalline HfO₂ with an oxide layer of 50% La and 50% Lu, at 3.6×10¹⁴ cations/cm²", "family": "thinner and thicker dipole layers between amorphous silica and largely crystalline hafnia", "design": {"dopant": "Lu", "codopant": "La", "share": 50, "cations": 4}, "added_cations_1e14_per_cm2": {"La": 1.81, "Lu": 1.81}, "method": "Learned potentials made this structure. NEP89 quenched the two films, and PET-MAD relaxed them, and then, with every mass set to 25 u, melted the middle of the stack at 5000 K, held it at 3200 K for 4.5 ps, cooled it to 1400 K in 9 ps and then to 100 K, and relaxed it. r²SCAN at 500 eV (PAW, Γ point, dipole correction) then relaxed it for up to 12 steps, towards 0.12 eV/Å. Atoms tagged 0 stayed where the potentials put them, and those tagged 2 moved as one body. The undoped stacks' and crystalline oxides' values were calculated beforehand in the DFT code, with the same PAW files. A threshold shift is the vacuum step of a blank, which is the same stack with a layer of HfO₂, less this stack's. The blank's layer has as many cations as this one. What HSE06 adds to the blank is taken from a blank with eight. No cell was tested for whether bonds still join the silica to the hafnia.", "check_against_measurements": "At this dose the method failed its check. With La, Al and Y, mean shifts from the blank were 0.165 V off, where predicting no shift gives 0.166, though the three came out in the measured order. From the stack with no layer, which wasn't the check's zero, they were 0.05 V off. The measured values were interpolated or scaled from other doses, and the other elements and quantities are unchecked at this one. Measured with La alone, in other stacks: −55 mV for each 10¹⁴/cm² (Suarez-Segovia et al., IEEE Electron Device Letters), and −0.35 V from a cap of unknown dose (Sato et al., VLSI Symposium 2008). No measured shift was compared for Lu.", "limits": "There is no silicon channel, gate metal or fixed charge, and the layer was put at the interface by hand. The potentials have no explicit long-range electrostatics. PET-MAD's energies favour large dipoles more than r²SCAN's do, so it probably exaggerates differences between layers. The slab's free faces can set its gap. The melt's height is fixed by an assumed volume for each oxide, which the added thickness mostly repeats.", "note": "This is one small glass. Its step scatters from glass to glass by 0.6 to 1.2 V, depending on the layer, so only the mean of many is a prediction. A state's shares are as the DFT code divides it among the atoms, and another division would give other shares.", "zero_of_the_shifts": "The blank only adds HfO₂ to HfO₂, which should shift nothing, yet its vacuum step lies 0.21 ± 0.05 V from that of the stack with no layer, for an unknown cause. So the zero of these shifts is unsure by about that much, and those from the blank were mostly more negative than the measured ones.", "threshold_shift_of_all_cells_V": {"mean": -0.319, "standard_error": 0.07, "cells": 128, "mean_from_the_stack_with_no_layer": -0.106}, "r2SCAN": {"vacuum_step_hafnia_less_silica_eV": -0.112, "slab_gap_eV": 3.821, "highest_filled_state_shares": {"Si": 0.0, "O": 0.95, "Hf": 0.05, "Lu": 0.0, "La": 0.0}, "lowest_empty_state_shares": {"Si": 0.2, "O": 0.59, "Hf": 0.1, "Lu": 0.0, "La": 0.11}, "threshold_shift_V": -1.29, "largest_force_left_eV_per_angstrom": 0.109, "dopants": {"La": {"effective_coordination_number": 3.89, "oxygen_bond_angstrom": 2.313, "share_of_its_oxygens_on_Si": 0.29, "share_of_its_oxygens_on_Hf": 0.71}, "Lu": {"effective_coordination_number": 5.37, "oxygen_bond_angstrom": 2.214, "share_of_its_oxygens_on_Si": 0.45, "share_of_its_oxygens_on_Hf": 0.82}}, "Si_O_Si_bridges": 40, "oxygens_on_one_Si": 16, "O_O_bonds": 0}, "structure_from_the_learned_potentials": {"cell_angstrom": [10.5, 10.5, 28.0], "elements": "Si O O Si Si Si Si O O Si Si O Si O O O O O O Si O O Si O O O O Si O Si O Si O O O O O O Si O O O Si O Si O Si Si O Si O Si Si O O Si O O O O O O O Si O Si O O O O O O O O O Hf Hf Hf O O O Hf O Hf O Hf O Hf Hf Hf O O O Hf O O Hf Hf O O Hf Hf O O O Hf O O Hf O O Hf O O O O O Hf Hf O O Hf O O Hf O O Hf Hf O O O O O O O O O O O Hf O O O O O O Lu La O Lu O La O", "tags": "0001100000110101011101100110010111110111010011111000110111100100101010101212122222122221221121121121212111221112112121221122122221112112112111221111111111", "positions_angstrom": [[0.76, 0.581, 5.906], [4.452, 4.374, 8.072], [8.65, 3.185, 6.796], [5.291, 3.076, 15.719], [0.139, 5.389, 9.783], [4.683, 7.5, 6.606], [5.706, 1.906, 5.999], [0.191, 9.733, 6.613], [2.17, 0.05, 5.254], [8.631, 1.666, 6.206], [7.832, 5.943, 10.636], [3.358, 5.804, 9.776], [9.533, 9.768, 7.756], [5.866, 1.571, 15.889], [4.379, 6.017, 5.993], [7.405, 2.885, 12.702], [1.183, 1.844, 6.832], [8.517, 2.523, 14.976], [9.525, 6.19, 10.745], [9.195, 0.093, 10.643], [5.341, 3.475, 5.734], [5.738, 10.088, 9.179], [8.334, 3.075, 11.415], [3.704, 10.429, 7.509], [3.813, 7.754, 7.962], [3.754, 1.231, 9.715], [1.148, 4.446, 10.669], [9.352, 4.511, 7.399], [2.787, 3.875, 6.096], [2.435, 6.26, 17.4], [4.206, 8.718, 5.616], [7.716, 3.638, 14.136], [10.0, 10.075, 9.286], [5.866, 1.353, 11.101], [8.439, 5.089, 13.917], [7.742, 9.912, 10.79], [7.197, 1.58, 5.456], [7.041, 6.596, 11.859], [3.381, 4.198, 9.286], [7.633, 4.303, 10.583], [8.646, 0.603, 7.449], [3.691, 1.68, 12.507], [1.56, 3.396, 7.043], [2.054, 3.38, 8.588], [2.674, 7.134, 9.084], [7.66, 9.836, 14.803], [0.845, 3.437, 11.932], [4.348, 1.956, 11.059], [2.496, 8.305, 10.176], [7.62, 7.162, 7.755], [9.89, 1.242, 5.213], [4.726, 0.668, 8.539], [6.172, 10.249, 10.748], [2.272, 10.0, 12.8], [8.622, 8.436, 7.752], [2.255, 1.1, 13.05], [7.263, 6.685, 9.279], [4.05, 3.52, 10.621], [6.267, 3.984, 14.784], [9.582, 4.357, 8.995], [0.354, 4.46, 6.764], [1.369, 4.203, 13.236], [4.675, 0.869, 5.279], [4.265, 4.461, 6.448], [10.13, 9.924, 11.762], [3.661, 10.243, 5.884], [1.092, 6.453, 8.916], [8.454, 5.859, 7.17], [1.256, 1.888, 11.951], [5.608, 1.663, 7.616], [8.875, 1.719, 10.677], [6.298, 7.531, 6.868], [10.155, 5.012, 19.081], [6.516, 1.652, 22.784], [4.396, 9.666, 16.363], [5.078, 1.651, 21.259], [0.443, 7.561, 15.782], [10.334, 5.146, 21.254], [6.19, 10.4, 20.972], [8.961, 5.145, 22.723], [3.664, 6.906, 20.779], [10.328, 1.65, 21.256], [10.158, 1.448, 19.179], [5.076, 8.652, 21.264], [3.662, 10.404, 20.776], [7.664, 10.399, 22.357], [8.923, 3.39, 20.771], [9.312, 6.878, 18.567], [7.666, 6.898, 22.357], [7.667, 3.395, 22.355], [9.738, 3.694, 12.044], [9.841, 7.597, 14.017], [3.705, 8.656, 22.736], [10.312, 5.762, 13.359], [1.378, 9.323, 15.897], [8.916, 6.9, 20.772], [1.32, 0.687, 16.477], [4.996, 0.065, 18.002], [1.264, 8.651, 22.784], [5.136, 5.114, 19.223], [2.414, 6.9, 22.361], [6.665, 3.764, 18.762], [6.199, 3.399, 20.963], [8.121, 2.868, 17.74], [0.386, 5.519, 15.198], [9.958, 3.166, 18.283], [0.95, 3.398, 20.964], [6.522, 5.147, 22.784], [7.816, 0.873, 15.918], [10.177, 8.688, 19.131], [6.069, 7.225, 16.556], [2.415, 3.398, 22.358], [2.534, 6.686, 15.755], [7.542, 5.587, 18.537], [0.943, 6.9, 20.971], [0.987, 6.906, 17.728], [0.941, 10.401, 20.97], [5.954, 7.025, 18.544], [2.411, 10.402, 22.36], [8.957, 8.65, 22.727], [3.826, 6.976, 17.807], [1.234, 8.759, 11.717], [3.706, 1.651, 22.733], [3.672, 3.397, 20.775], [4.284, 7.812, 15.857], [6.191, 6.901, 20.973], [1.27, 5.148, 22.784], [10.328, 8.651, 21.256], [5.082, 5.148, 21.26], [5.144, 8.873, 19.073], [3.77, 3.265, 15.317], [7.706, 8.227, 18.746], [8.913, 10.401, 20.77], [0.639, 2.693, 16.746], [5.354, 3.704, 17.243], [6.517, 8.65, 22.787], [9.665, 0.272, 16.904], [2.933, 1.158, 17.673], [1.264, 1.654, 22.785], [5.264, 1.891, 19.107], [8.817, 10.082, 18.685], [2.402, 4.654, 17.53], [3.71, 5.149, 22.729], [8.956, 1.645, 22.729], [5.02, 7.472, 14.04], [1.285, 6.98, 12.434], [5.334, 9.241, 11.641], [3.558, 3.14, 18.505], [4.776, 7.166, 11.888], [7.053, 0.149, 17.761], [1.812, 3.865, 15.365], [9.148, 7.407, 16.618], [7.538, 7.633, 14.648], [1.794, 1.46, 14.577]]}, "structure_after_r2SCAN": {"cell_angstrom": [10.5, 10.5, 28.0], "elements": "Si O O Si Si Si Si O O Si Si O Si O O O O O O Si O O Si O O O O Si O Si O Si O O O O O O Si O O O Si O Si O Si Si O Si O Si Si O O Si O O O O O O O Si O Si O O O O O O O O O Hf Hf Hf O O O Hf O Hf O Hf O Hf Hf Hf O O O Hf O O Hf Hf O O Hf Hf O O O Hf O O Hf O O Hf O O O O O Hf Hf O O Hf O O Hf O O Hf Hf O O O O O O O O O O O Hf O O O O O O Lu La O Lu O La O", "tags": "0001100000110101011101100110010111110111010011111000110111100100101010101212122222122221221121121121212111221112112121221122122221112112112111221111111111", "positions_angstrom": [[0.76, 0.581, 5.906], [4.452, 4.374, 8.072], [8.65, 3.185, 6.796], [5.493, 3.502, 15.634], [0.133, 5.414, 9.771], [4.683, 7.5, 6.606], [5.706, 1.906, 5.999], [0.191, 9.733, 6.613], [2.17, 0.05, 5.254], [8.631, 1.666, 6.206], [7.834, 5.949, 10.633], [3.349, 5.837, 9.769], [9.533, 9.768, 7.756], [6.076, 1.998, 15.725], [4.379, 6.017, 5.993], [7.448, 3.078, 12.767], [1.183, 1.844, 6.832], [8.752, 2.812, 14.967], [9.528, 6.218, 10.73], [9.162, 0.103, 10.647], [5.341, 3.475, 5.734], [5.773, 10.11, 9.154], [8.317, 3.096, 11.413], [3.704, 10.429, 7.509], [3.813, 7.754, 7.962], [3.779, 1.227, 9.737], [1.173, 4.518, 10.666], [9.352, 4.511, 7.399], [2.787, 3.875, 6.096], [2.673, 6.627, 17.33], [4.206, 8.718, 5.616], [7.94, 3.909, 14.116], [9.973, 10.083, 9.289], [5.91, 1.365, 11.089], [8.744, 5.303, 13.803], [7.736, 9.864, 10.824], [7.197, 1.58, 5.456], [7.024, 6.603, 11.842], [3.374, 4.229, 9.287], [7.628, 4.316, 10.554], [8.646, 0.603, 7.449], [3.794, 1.763, 12.536], [1.56, 3.396, 7.043], [2.054, 3.38, 8.588], [2.657, 7.171, 9.086], [7.822, 10.122, 14.876], [0.853, 3.517, 11.939], [4.398, 1.988, 11.059], [2.442, 8.406, 10.094], [7.62, 7.162, 7.755], [9.89, 1.242, 5.213], [4.726, 0.668, 8.539], [6.172, 10.248, 10.733], [2.302, 10.156, 12.881], [8.622, 8.436, 7.752], [2.352, 1.261, 13.124], [7.275, 6.688, 9.271], [4.068, 3.538, 10.597], [6.581, 4.442, 14.843], [9.582, 4.357, 8.995], [0.354, 4.46, 6.764], [1.372, 4.337, 13.217], [4.675, 0.869, 5.279], [4.265, 4.461, 6.448], [10.157, 10.015, 11.758], [3.661, 10.243, 5.884], [1.086, 6.471, 8.89], [8.454, 5.859, 7.17], [1.353, 1.996, 12.006], [5.608, 1.663, 7.616], [8.761, 1.703, 10.67], [6.298, 7.531, 6.868], [10.391, 5.382, 19.086], [6.755, 2.026, 22.788], [4.591, 10.097, 16.457], [5.317, 2.024, 21.263], [0.677, 7.929, 15.77], [10.572, 5.52, 21.258], [6.429, 10.773, 20.976], [9.2, 5.518, 22.727], [3.903, 7.28, 20.783], [10.567, 2.024, 21.26], [10.414, 1.827, 19.175], [5.314, 9.026, 21.268], [3.901, 10.778, 20.78], [7.902, 10.773, 22.36], [9.161, 3.764, 20.775], [9.542, 7.233, 18.567], [7.905, 7.272, 22.361], [7.906, 3.769, 22.358], [9.76, 3.638, 11.947], [10.125, 7.92, 13.973], [3.944, 9.03, 22.74], [10.571, 6.053, 13.369], [1.525, 9.712, 15.975], [9.155, 7.274, 20.776], [1.428, 1.047, 16.601], [5.15, 0.408, 18.14], [1.503, 9.025, 22.788], [5.334, 5.465, 19.215], [2.652, 7.274, 22.365], [6.811, 4.103, 18.717], [6.438, 3.772, 20.967], [8.29, 3.199, 17.755], [0.723, 5.865, 15.172], [10.116, 3.539, 18.312], [1.189, 3.772, 20.968], [6.761, 5.52, 22.788], [7.945, 1.211, 15.933], [10.381, 9.058, 19.122], [6.312, 7.651, 16.588], [2.654, 3.772, 22.362], [2.767, 7.188, 15.73], [7.751, 5.922, 18.519], [1.181, 7.274, 20.974], [1.224, 7.243, 17.71], [1.179, 10.775, 20.974], [6.183, 7.367, 18.559], [2.65, 10.775, 22.364], [9.196, 9.024, 22.731], [4.067, 7.314, 17.785], [1.322, 8.943, 11.713], [3.945, 2.025, 22.737], [3.91, 3.771, 20.779], [4.533, 8.255, 15.904], [6.43, 7.275, 20.977], [1.508, 5.522, 22.788], [10.566, 9.025, 21.26], [5.321, 5.522, 21.264], [5.357, 9.195, 19.116], [4.033, 3.758, 15.058], [7.927, 8.581, 18.734], [9.152, 10.775, 20.774], [0.793, 3.061, 16.771], [5.472, 4.028, 17.201], [6.756, 9.023, 22.791], [9.789, 0.622, 16.944], [3.069, 1.576, 17.739], [1.503, 2.027, 22.789], [5.456, 2.287, 19.118], [8.972, 10.421, 18.707], [2.662, 5.013, 17.384], [3.949, 5.523, 22.733], [9.195, 2.019, 22.733], [5.267, 7.813, 14.114], [1.552, 7.142, 12.364], [5.264, 9.256, 11.574], [3.71, 3.534, 18.547], [4.8, 7.179, 12.07], [7.177, 0.527, 17.799], [2.011, 4.094, 15.328], [9.378, 7.7, 16.592], [7.762, 7.922, 14.684], [1.966, 1.729, 14.646]]}, "run_times": ["melt and quench of 2 cells with the learned potential PET-MAD, 64 runs (154 atoms): 2,233 to 4,545 s each on 4 vCPUs (AMD EPYC, Intel Xeon).", "r²SCAN relaxation, 128 runs (154 atoms): 103 to 852 s each on 16 vCPUs (AMD EPYC, Intel Xeon).", "HSE06 single point, 4 runs (154 atoms): 422 to 694 s each on 16 vCPUs (AMD EPYC)."]}